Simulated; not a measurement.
{"formula": "HgGaPaBr6", "space_group": "P-31c", "property": "electric field gradients and quadrupole couplings", "method": {"name": "r²SCAN+rVV10", "program": "dft", "known_error": "These runs use's own PAW data, which differ from the ground state's."}, "notes": ["The gradients are for atoms at rest. Vzz is the tensor's principal value of largest size. A coupling is the size of eQVzz/h, for the isotope's tabulated quadrupole moment Q (Stone, IAEA, INDC(NDS)-0833, 2021).", "Spin–orbit coupling is left out, which can move the gradients at and beside Hg and Pa. In our tests it moved some heavy elements' by next to nothing, and Bi's in Bi₂Se₃ by over half.", "We haven't compared a gradient at Hg with measurement, so the known error doesn't cover it.", "The remaining notes are on the crystal's structure and ground state.", "Few compounds of Pa have been made, so a missing competing phase is likelier than usual.", "Where empty 5f levels set the gap, that in r²SCAN+rVV10 can be far narrower than a hybrid functional's, and we haven't tested it against measurement.", "With spin–orbit coupling a gap in r²SCAN+rVV10 is usually too narrow, so it needn't be nearer the real one than the gap without."], "caution": "The crystal's structure or ground state is in some doubt; see the notes after the results.", "values": {"sites": {"Hg": {"Vzz_1e21_V_per_m2": 0.8, "asymmetry": 0.0, "Vzz_axis": "along c", "isotope": "201Hg", "quadrupole_coupling_size_MHz": 7.49, "highest_NQR_line_MHz": 3.74}, "Ga": {"Vzz_1e21_V_per_m2": 0.174, "asymmetry": 0.0, "isotope": "69Ga", "quadrupole_coupling_size_MHz": 0.72, "highest_NQR_line_MHz": 0.36}, "Pa": {"Vzz_1e21_V_per_m2": 2.52, "asymmetry": 0.0}, "Br": {"Vzz_1e21_V_per_m2": -7.27, "asymmetry": 0.8, "isotope": "79Br", "quadrupole_coupling_size_MHz": 54.2, "highest_NQR_line_MHz": 29.8}}}, "structure": {"cell": {"a": 7.679, "c": 13.34}, "sites": [["Hg", "2b", 0, 0, 0], ["Ga", "2c", "1/3", "2/3", 0.25], ["Pa", "2d", "2/3", "1/3", 0.25], ["Br", "12i", 0.0306, 0.3927, 0.6323]], "relaxed_in": "r²SCAN+rVV10", "starting_structure": "a calculated one from the Alexandria database"}, "ground_state": {"method": "r²SCAN+rVV10", "program": "dft", "energy_above_hull_meV_per_atom": 114, "magnetic_order": "none"}, "notes_on_the_results": {"notes": ["The remaining notes are on the crystal's structure and ground state.", "The crystal's relaxation moved far from the starting structure.", "The crystal's strongest bonds, judged by their lengths, formed layers before its relaxation, and now form a three-dimensional network."]}, "run_times": {"this_property": ["r²SCAN+rVV10 single point with electric field gradients (18 atoms, 75 k-points): 38 s on 4 vCPUs (Intel Xeon)."]}}